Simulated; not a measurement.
{"formula": "Cu2MgGeTe4", "space_group": "I-42m", "property": "point defect", "of": {"defect": "Te vacancy"}, "method": {"name": "r²SCAN+rVV10 supercell at one k-point, searched from several starting structures in PBEsol, corrected for its size, and set against HSE06's band edges", "program": "VASP 6.6.1, with our DFT code for the band edges and the permittivity, and pydefect 0.10.1 for the correction", "known_error": "Seven anion vacancies' levels were 0.6 eV from measured ones on average; formation energies were 0.5 eV off for Schottky and Frenkel pairs, nearly all in halides, and a like calculation of neutral oxygen vacancies was 0.8 eV off."}, "notes": ["The remaining notes are on the crystal's structure and ground state.", "The ground state's two gaps alone don't show whether spin–orbit coupling has inverted the bands.", "r²SCAN+rVV10 puts Cu's and Ag's filled d levels too high, so such a compound's gap is typically 0.6 to 1.1 eV too narrow, and can close.", "With spin–orbit coupling a gap in r²SCAN+rVV10 is usually too narrow, unless the bands are inverted, so it needn't be nearer the real one than the gap without."], "caution": "Some of these results are doubtful; see the notes after them.", "structure": {"cell": {"a": 6.142, "c": 11.887}, "sites": [["Cu", "4d", 0, 0.5, 0.25], ["Mg", "2a", 0, 0, 0], ["Ge", "2b", 0, 0, 0.5], ["Te", "8i", 0.2379, 0.2379, 0.3636]], "relaxed_in": "r²SCAN+rVV10", "starting_structure": "a calculated one from the Alexandria database"}, "values": {"host_band_gap_eV": 0.88, "stable_charges": [0], "further_charges_may_be_stable": true, "transition_levels": [], "formation_energy_with_fermi_level_at_valence_band_top_eV": {"0": 1.93}, "formation_energy_with_fermi_level_in_mid_gap_eV": 1.93, "growth_for_these_energies": {"favours_the_defect": "most", "chemical_potentials_from_elements_at_0_K_eV": {"Te": -0.14}, "in_equilibrium_with": ["the phases into which the crystal would decompose, in its place", "elemental Ge", "solid GeTe from Alexandria"]}, "opposite_growth": {"chemical_potentials_from_elements_at_0_K_eV": {"Te": -0.09}, "in_equilibrium_with": ["the phases into which the crystal would decompose, in its place", "solid MgTe from the Materials Project", "solid MgTe₂ from the Materials Project"], "adds_to_formation_energy_eV": 0.05}}, "ground_state": {"method": "r²SCAN+rVV10", "program": "our DFT code", "energy_above_hull_meV_per_atom": 31, "magnetic_order": "none"}, "notes_on_the_results": {"notes": ["Charges from +2 to 0 were calculated, in a supercell of 48 atoms whose images lie 11.4 Å apart. There, at one mean-value k-point, away from Γ, VASP relaxed six defect structures with PBEsol, and then, with r²SCAN+rVV10, the best at each charge that the defect held. A relaxation stops, often at its first step in the second functional, once it is predicted to gain under 4 meV more in the first or 8 meV in the second, and that gain is counted. One that runs out of steps may have up to 50 meV left. The size correction (after Kumagai and Oba) uses a static permittivity of 11.1 to 12.3 by axis, from our DFT code's perturbation theory with r²SCAN. That functional gives this crystal a direct gap of only 0.43 eV, so the permittivity is a rough one, from a coarse k-mesh that avoids the points of high symmetry.", "Aligned by the mean electrostatic potential, HSE06's valence-band top lies 0.41 eV below r²SCAN+rVV10's, and its conduction-band bottom 0.10 eV above r²SCAN+rVV10's, whose gap is 0.36 eV with the supercell's settings. These values leave out spin–orbit coupling, which narrows the ground state's gap by 0.15 eV. Unless it is said below, a deep level stays put while those edges move, so its depth changes by that edge's shift.", "The defect is neutral at every Fermi level, with no level in the gap.", "At a charge of 0, its 2 nearest Cu (at first 2.56 Å away) move about 0.6 Å outwards, its nearest Ge (at first 2.63 Å away) moves about 0.55 Å inwards, and its nearest Mg (at first 2.79 Å away) moves about 0.2 Å outwards.", "These energies put the crystal 31 meV per atom above its competing phases of other formulas, so it is taken as level with them, which narrows the chemical potentials' range or fixes them.", "No run was made at a negative charge, since the search stops where PBEsol shows no level of the defect's own for more electrons, so such a state isn't ruled out."]}, "run_times": {"this_property": ["Our DFT code, r²SCAN single point, 2 runs (8 atoms): 12 s (75 k-points) and 17 s (200 k-points) on 4 vCPUs (Intel Xeon 6975P-C).", "Our DFT code, r²SCAN single point with band energies, 3 runs (8 atoms): from 18 s (75 k-points, bands at 4 k-points) to 72 s (5×5×5 k-mesh, bands at 70 k-points) on 4 vCPUs, summing to 1.9 min.", "Our DFT code, HSE06 single point with band energies (8 atoms, 75 k-points, bands at 2 k-points): 58 s on 16 vCPUs (AMD EPYC).", "Our DFT code, HSE06 single point (8 atoms, 75 k-points): 30 s on 16 vCPUs (AMD EPYC).", "Our DFT code, r²SCAN DFPT permittivity and Born charges with their ground state (8 atoms, 32 k-points): 7.1 min on 4 vCPUs (Intel Xeon 6975P-C).", "Our DFT code, r²SCAN DFPT Γ-point phonons with their ground state (8 atoms, 32 k-points): 16 min on 4 vCPUs (AMD EPYC 9R45).", "pydefect, finite-size charge corrections, 3 runs: 2 s each on 4 vCPUs (AMD EPYC), summing to 6 s.", "Its runs, timed or not, include those on the perfect crystal, and any on an element, but not those behind its hull of competing phases."]}}